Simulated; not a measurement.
{"material": "amorphous Be₀.₈Ti₀.₂O₁.₂ on monolayer MoS₂", "family": "amorphous insulators on monolayer channels", "design": {"channel": "MoS2", "host": "Be", "guest": "Ti", "share": 0.2, "nitrogen": 0}, "what": "one periodic stack of amorphous Be₀.₈Ti₀.₂O₁.₂ and monolayer MoS₂, with two interfaces", "formula": "Be56Mo12Ti14H8O88S24", "method": "A stack is periodic, with one perfect trigonal prismatic sheet of 12 formula units between the two faces of a film of the insulator. The film was melted and quenched alone by the learned potential PET-MAD, with every mass set to 25 u, and four hydrogens on each face, which extra anions balance (two H₂O in an oxide). Restraints kept it within 21 Å, the anions apart, and each hydrogen on an anion near its face. That potential, with D3's dispersion, laid the sheet on the film and set the stack's height. Then r²SCAN+rVV10 relaxed its atoms for up to about eight steps at Γ, and r²SCAN at one other k-point lined up the sheet and the film's middle by the potentials at their atoms. The insulator's edges are medians over 6 cells of the glass alone, which PET-MAD quenched and r²SCAN relaxed. They are from PBE0 with 1/ε∞ of exact exchange, in one snapshot of PET-MAD's zero-point and 300 K vibrations. The sheet is cut from the 2H crystal, as r²SCAN+rVV10 relaxes that. Its edges are the free sheet's in HSE06, each moved as spin–orbit coupling moves r²SCAN's. The code is our DFT code, but for the crystal, the spin–orbit shifts and the glass's ε∞, which are VASP's.", "check_against_measurements": {"summary": "This method failed its check, against 20 barriers for holes by photoemission on MoS₂ and WS₂ of one or more layers. A change of insulator was 1.31 eV off (root mean square), where 0.5 was allowed and predicting no change gives 1.28. The values were 1.0 eV off, and the worst, one each of TiO₂ and ZnO, 2.5 eV. Three changes of channel on silica were 0.95 eV off, against 0.57. Six conduction edges by internal photoemission were from 0.4 eV too low to 1.4 eV too high. These figures are from before hydrogen was tethered to the anions in the melt. The channel's gap, which the barrier for electrons subtracts, is unchecked, as are the density, the permittivity and the bonds.", "properties": {}}, "caveats": ["The barriers rest on the dipoles of the film's faces, which the potential and the assumed amount of hydrogen set, and the standard errors leave that out. The potential feels no long-range field, and nothing keeps a film unpolarised. So a stack's barriers are for the film's middle, between faces whose own can differ by 2 eV. An insulator that is grown on a sheet may meet it quite differently, and its screening of the sheet's gap isn't included.", "A stack has a gap if r²SCAN gives it over 0.3 eV at its one k-point. The others are averaged in, and the mean is unsound if they are the majority.", "By our own rule, a cell is partly crystallised if its cations' strongest Bragg peak is over half a perfect crystal's. Glassy ones have 0.15 to 0.4 of it, and some lie between.", "The hybrid's gaps of these glasses can miss those of real films by about 2 eV either way. Silica's is 9.9 eV against a measured 8.9 (Afanas'ev and Stesmans, 2000).", "The quick quench leaves defects in some films, such as molecules of water, or silicon with under four anions."], "this_stack": {"electron_barrier_ev": 1.482, "hole_barrier_ev": 2.554, "r2scan_gap_at_one_k_point_ev": 2.103}, "mean_of_all_stacks": {"electron_barrier_ev": 1.985, "hole_barrier_ev": 2.051, "percent_with_a_gap": 100.0}, "partly_crystallised": false, "strongest_bragg_peak_of_the_cations": 0.144, "closest_pair_across_without_hydrogen": {"atoms": "S–O", "angstrom": 2.84}, "hydrogens_on_no_anion": 0, "oxygens_with_two_or_more_hydrogens": 0, "quench_ps": 15.3, "structure_from_learned_potential": {"lattice_angstrom": [[11.0, 0.0, 0.0], [-5.5, 9.526, 0.0], [0.0, 0.0, 24.472]], "sites_fractional": [["Mo", 0.1665, 0.6536, 0.0644], ["S", 0.8313, 0.3194, 0.0011], ["S", 0.8317, 0.3198, 0.1267], ["Mo", 0.332, 0.9873, 0.0645], ["S", 0.9998, 0.654, 0.0007], ["S", 0.9995, 0.6546, 0.1274], ["Mo", 0.166, 0.1527, 0.0645], ["S", 0.8326, 0.82, 0.0013], ["S", 0.8344, 0.8212, 0.1285], ["Mo", 0.3347, 0.4867, 0.0647], ["S", 0.9997, 0.1528, 0.0008], ["S", 0.9998, 0.1541, 0.128], ["Mo", 0.5004, 0.8203, 0.065], ["S", 0.1683, 0.4875, 0.001], ["S", 0.1679, 0.4871, 0.1272], ["Mo", 0.4994, 0.3202, 0.0648], ["S", 0.1662, 0.9872, 0.0007], ["S", 0.1657, 0.9867, 0.1282], ["Mo", 0.6673, 0.6536, 0.0654], ["S", 0.3332, 0.3197, 0.0011], ["S", 0.3326, 0.3195, 0.1283], ["Mo", 0.8335, 0.9868, 0.0647], ["S", 0.5019, 0.6533, 0.0021], ["S", 0.5004, 0.654, 0.1288], ["Mo", 0.6648, 0.1522, 0.0643], ["S", 0.3331, 0.8209, 0.0017], ["S", 0.3325, 0.8206, 0.1282], ["Mo", 0.832, 0.4871, 0.0642], ["S", 0.4987, 0.1538, 0.001], ["S", 0.4989, 0.1532, 0.1279], ["Mo", 1.0, 0.8212, 0.0643], ["S", 0.6654, 0.4873, 0.0011], ["S", 0.6665, 0.4866, 0.1284], ["Mo", 0.9999, 0.3196, 0.064], ["S", 0.6665, 0.986, 0.001], ["S", 0.6674, 0.9877, 0.1283], ["O", 0.1609, 0.8955, 0.8421], ["Ti", 0.3186, 0.422, 0.4974], ["Be", 0.8575, 0.3501, 0.5704], ["O", 0.772, 0.1571, 0.4586], ["Ti", 0.2277, 0.371, 0.6589], ["O", 0.5274, 0.9961, 0.2609], ["Be", 0.3098, 0.0144, 0.5735], ["Be", 0.1251, 0.1818, 0.781], ["Be", 0.2478, 0.7686, 0.6282], ["O", 0.0052, 0.4734, 0.2183], ["Be", 0.9634, 0.5867, 0.6201], ["Be", 0.509, 0.9036, 0.7476], ["O", 0.5075, 0.3219, 0.4063], ["O", 0.2583, 0.9226, 0.6312], ["O", 0.2842, 0.3583, 0.4159], ["Be", 0.9807, 0.0202, 0.3745], ["Be", 0.4584, 0.3139, 0.2767], ["O", 0.2874, 0.4854, 0.8192], ["O", 0.826, 0.5051, 0.8596], ["O", 0.8083, 0.8187, 0.6007], ["Be", 0.8821, 0.5435, 0.797], ["Be", 0.0057, 0.4465, 0.4835], ["Be", 0.7723, 0.513, 0.523], ["O", 0.2855, 0.5616, 0.5356], ["O", 0.3655, 0.6015, 0.2672], ["O", 0.4289, 0.8112, 0.3387], ["O", 0.3787, 0.536, 0.6341], ["Be", 0.3663, 0.5311, 0.3991], ["O", 0.3351, 0.2498, 0.3188], ["O", 0.1133, 0.666, 0.5903], ["Ti", 0.4018, 0.6799, 0.8292], ["Ti", 0.1008, 0.4537, 0.845], ["O", 0.13, 0.2743, 0.4962], ["Ti", 0.0843, 0.572, 0.3892], ["O", 0.1777, 0.4688, 0.7119], ["Be", 0.1323, 0.2466, 0.4339], ["O", 0.728, 0.8538, 0.4705], ["Be", 0.6441, 0.4392, 0.4313], ["O", 0.7728, 0.4966, 0.7499], ["O", 0.0304, 0.9244, 0.6684], ["O", 0.9805, 0.3686, 0.5356], ["Be", 0.2136, 0.4024, 0.7634], ["Be", 0.3504, 0.2306, 0.586], ["Be", 0.0247, 0.2526, 0.5449], ["Be", 0.6796, 0.2443, 0.485], ["Be", 0.7003, 0.3185, 0.2585], ["O", 0.8364, 0.4858, 0.5769], ["O", 0.8777, 0.6473, 0.6538], ["O", 0.0123, 0.8442, 0.467], ["O", 0.458, 0.5885, 0.4557], ["Be", 0.1827, 0.8496, 0.2665], ["O", 0.5417, 0.5022, 0.7092], ["O", 0.7198, 0.4014, 0.4761], ["O", 0.3012, 0.9071, 0.5185], ["Ti", 0.1907, 0.8999, 0.4516], ["Be", 0.2296, 0.0877, 0.3116], ["O", 0.9956, 0.1538, 0.4029], ["O", 0.0584, 0.2851, 0.7911], ["O", 0.2159, 0.7946, 0.4006], ["Be", 0.6899, 0.6785, 0.5717], ["Be", 0.7456, 0.0931, 0.5226], ["O", 0.2052, 0.7227, 0.2699], ["O", 0.5825, 0.9564, 0.5303], ["Ti", 0.6255, 0.6984, 0.7315], ["Be", 0.88, 0.7921, 0.6511], ["O", 0.7073, 0.2188, 0.5459], ["Be", 0.8438, 0.9695, 0.5988], ["Be", 0.5432, 0.9584, 0.323], ["O", 0.4628, 0.7552, 0.8957], ["Be", 0.126, 0.5716, 0.697], ["O", 0.0857, 0.6118, 0.4788], ["Be", 0.2437, 0.882, 0.6929], ["Be", 0.965, 0.9278, 0.7239], ["O", 0.2105, 0.0806, 0.5792], ["O", 0.3864, 0.8036, 0.7841], ["O", 0.9694, 0.6592, 0.3579], ["O", 0.2628, 0.5941, 0.3924], ["O", 0.5271, 0.4699, 0.2588], ["Be", 0.6274, 0.4004, 0.723], ["O", 0.5914, 0.8508, 0.7107], ["O", 0.6816, 0.356, 0.663], ["Be", 0.3509, 0.7684, 0.3954], ["O", 0.4298, 0.8217, 0.4547], ["O", 0.0761, 0.9987, 0.3327], ["O", 0.9575, 0.4387, 0.7993], ["Be", 0.6398, 0.6138, 0.3591], ["O", 0.5334, 0.1131, 0.456], ["Be", 0.6458, 0.0946, 0.417], ["Be", 0.1479, 0.9822, 0.6277], ["Ti", 0.6223, 0.1957, 0.6152], ["Ti", 0.1906, 0.7922, 0.7966], ["Be", 0.9072, 0.1784, 0.6235], ["Be", 0.8539, 0.3749, 0.8587], ["Be", 0.4452, 0.0783, 0.2633], ["O", 0.2202, 0.7309, 0.691], ["O", 0.0142, 0.684, 0.7662], ["O", 0.3676, 0.3087, 0.6464], ["O", 0.5549, 0.7048, 0.5588], ["O", 0.7856, 0.4825, 0.2633], ["Be", 0.3328, 0.7158, 0.2927], ["Be", 0.4646, 0.9597, 0.4896], ["O", 0.2839, 0.9641, 0.7455], ["O", 0.2867, 0.0061, 0.276], ["O", 0.7612, 0.6463, 0.5169], ["O", 0.0325, 0.4815, 0.3252], ["Be", 0.4407, 0.1727, 0.4296], ["O", 0.9839, 0.3909, 0.4251], ["Be", 0.3931, 0.3103, 0.7132], ["O", 0.9757, 0.3776, 0.8965], ["Be", 0.3913, 0.3399, 0.3738], ["O", 0.0815, 0.2754, 0.614], ["Be", 0.9058, 0.597, 0.7126], ["O", 0.8152, 0.2453, 0.7314], ["O", 0.5875, 0.018, 0.6361], ["Ti", 0.5489, 0.7638, 0.4894], ["O", 0.7265, 0.2276, 0.8344], ["Be", 0.6855, 0.9779, 0.6725], ["Be", 0.8365, 0.3481, 0.6817], ["Ti", 0.9331, 0.7863, 0.3277], ["O", 0.8362, 0.0361, 0.6551], ["Be", 0.4939, 0.481, 0.6422], ["Be", 0.7395, 0.506, 0.6261], ["Be", 0.4035, 0.6402, 0.5864], ["Ti", 0.2192, 0.6883, 0.5306], ["O", 0.8095, 0.7934, 0.7192], ["O", 0.7055, 0.594, 0.4117], ["Be", 0.5181, 0.91, 0.5882], ["O", 0.3884, 0.3483, 0.5391], ["O", 0.7378, 0.675, 0.3075], ["O", 0.1941, 0.65, 0.8459], ["O", 0.0383, 0.0174, 0.7728], ["O", 0.8381, 0.2722, 0.6277], ["O", 0.5367, 0.2383, 0.2597], ["Be", 0.6943, 0.1804, 0.7722], ["O", 0.2473, 0.2934, 0.7331], ["Be", 0.4355, 0.0983, 0.7482], ["O", 0.6486, 0.0693, 0.3594], ["O", 0.3763, 0.7739, 0.5953], ["O", 0.2816, 0.0762, 0.4303], ["O", 0.459, 0.1589, 0.5848], ["O", 0.7775, 0.2338, 0.2526], ["O", 0.8742, 0.0985, 0.5577], ["O", 0.0167, 0.7774, 0.2618], ["O", 0.2083, 0.1674, 0.8336], ["O", 0.553, 0.0594, 0.7548], ["Ti", 0.9994, 0.5802, 0.2729], ["O", 0.9705, 0.5056, 0.6791], ["O", 0.5655, 0.6924, 0.7993], ["Ti", 0.8213, 0.7597, 0.4536], ["O", 0.4739, 0.5342, 0.3527], ["O", 0.8662, 0.8631, 0.3841], ["O", 0.6265, 0.5383, 0.6072], ["Be", 0.9103, 0.2245, 0.4231], ["O", 0.4833, 0.2544, 0.7395], ["Be", 0.1347, 0.0091, 0.8177], ["Be", 0.6896, 0.5458, 0.2691], ["Be", 0.4529, 0.5364, 0.2897], ["Be", 0.946, 0.3124, 0.7658], ["H", 0.3139, 0.5621, 0.234], ["H", 0.7984, 0.2087, 0.2878], ["H", 0.9346, 0.3738, 0.2261], ["H", 0.6223, 0.0686, 0.249], ["H", 0.2964, 0.231, 0.8497], ["H", 0.4086, 0.78, 0.9195], ["H", 0.6564, 0.1648, 0.8596], ["H", 0.8664, 0.5723, 0.8886]]}, "structure_after_r2scan": {"lattice_angstrom": [[11.0, 0.0, 0.0], [-5.5, 9.526, 0.0], [0.0, 0.0, 24.472]], "sites_fractional": [["Mo", 0.1623, 0.6296, 0.0658], ["S", 0.8273, 0.2952, 0.0024], ["S", 0.8286, 0.2965, 0.1289], ["Mo", 0.3285, 0.9638, 0.0662], ["S", 0.9957, 0.63, 0.0017], ["S", 0.9957, 0.6317, 0.1288], ["Mo", 0.1624, 0.1303, 0.0661], ["S", 0.8287, 0.7968, 0.0021], ["S", 0.8305, 0.7976, 0.13], ["Mo", 0.3306, 0.4636, 0.0662], ["S", 0.9959, 0.1304, 0.002], ["S", 0.9958, 0.1309, 0.1298], ["Mo", 0.4964, 0.7965, 0.0665], ["S", 0.1646, 0.4639, 0.0021], ["S", 0.1641, 0.4637, 0.1293], ["Mo", 0.496, 0.2966, 0.0663], ["S", 0.1628, 0.9646, 0.0019], ["S", 0.1617, 0.9633, 0.13], ["Mo", 0.6633, 0.6302, 0.0666], ["S", 0.3298, 0.2968, 0.0023], ["S", 0.3293, 0.2963, 0.1303], ["Mo", 0.8293, 0.9638, 0.0661], ["S", 0.4975, 0.6298, 0.003], ["S", 0.4967, 0.6302, 0.1305], ["Mo", 0.6617, 0.1291, 0.0662], ["S", 0.3291, 0.7974, 0.0031], ["S", 0.3285, 0.7962, 0.13], ["Mo", 0.829, 0.4633, 0.0657], ["S", 0.4955, 0.13, 0.0023], ["S", 0.4952, 0.1293, 0.13], ["Mo", 0.9961, 0.7977, 0.0655], ["S", 0.662, 0.4635, 0.0023], ["S", 0.6633, 0.463, 0.13], ["Mo", 0.9961, 0.2971, 0.0657], ["S", 0.6621, 0.9628, 0.0023], ["S", 0.663, 0.9633, 0.1302], ["O", 0.1666, 0.9025, 0.8424], ["Ti", 0.3204, 0.428, 0.4961], ["Be", 0.8579, 0.3558, 0.5697], ["O", 0.7729, 0.1614, 0.4579], ["Ti", 0.2284, 0.3773, 0.6589], ["O", 0.5282, 0.9992, 0.26], ["Be", 0.3102, 0.0194, 0.5726], ["Be", 0.1241, 0.1852, 0.7826], ["Be", 0.2493, 0.7739, 0.6279], ["O", 0.0051, 0.469, 0.2199], ["Be", 0.9639, 0.5922, 0.6199], ["Be", 0.5106, 0.9097, 0.7481], ["O", 0.5083, 0.3278, 0.4054], ["O", 0.2592, 0.9278, 0.6304], ["O", 0.2853, 0.3638, 0.4148], ["Be", 0.9816, 0.0248, 0.3734], ["Be", 0.4592, 0.3178, 0.2756], ["O", 0.2881, 0.4908, 0.8178], ["O", 0.8282, 0.5132, 0.8594], ["O", 0.8086, 0.8239, 0.6009], ["Be", 0.8834, 0.5512, 0.7971], ["Be", 0.0066, 0.4515, 0.4829], ["Be", 0.7725, 0.5186, 0.5227], ["O", 0.2869, 0.5688, 0.5341], ["O", 0.3656, 0.6053, 0.2663], ["O", 0.4299, 0.8162, 0.3378], ["O", 0.3784, 0.5401, 0.6327], ["Be", 0.3675, 0.537, 0.3978], ["O", 0.3354, 0.2541, 0.3177], ["O", 0.1142, 0.6709, 0.5905], ["Ti", 0.4037, 0.6835, 0.8293], ["Ti", 0.1022, 0.4595, 0.8454], ["O", 0.1316, 0.2809, 0.4954], ["Ti", 0.085, 0.578, 0.3887], ["O", 0.178, 0.4735, 0.7118], ["Be", 0.134, 0.2521, 0.433], ["O", 0.7288, 0.8598, 0.4694], ["Be", 0.6444, 0.4453, 0.4306], ["O", 0.7733, 0.5024, 0.7501], ["O", 0.0334, 0.9309, 0.6687], ["O", 0.9811, 0.3738, 0.5351], ["Be", 0.2122, 0.4054, 0.7632], ["Be", 0.3505, 0.2365, 0.5854], ["Be", 0.0253, 0.2575, 0.5437], ["Be", 0.6784, 0.2503, 0.4845], ["Be", 0.7019, 0.3219, 0.2591], ["O", 0.8374, 0.4916, 0.5763], ["O", 0.8781, 0.6528, 0.6536], ["O", 0.0136, 0.8502, 0.4669], ["O", 0.4592, 0.5941, 0.4546], ["Be", 0.1825, 0.8527, 0.2654], ["O", 0.5504, 0.5186, 0.7076], ["O", 0.7192, 0.4071, 0.4758], ["O", 0.3019, 0.9129, 0.5173], ["Ti", 0.1917, 0.907, 0.4503], ["Be", 0.2302, 0.0922, 0.3101], ["O", 0.997, 0.1581, 0.4022], ["O", 0.0586, 0.2894, 0.7912], ["O", 0.2172, 0.7995, 0.4006], ["Be", 0.6907, 0.684, 0.571], ["Be", 0.7465, 0.0983, 0.5218], ["O", 0.2061, 0.7263, 0.2693], ["O", 0.5827, 0.9623, 0.5297], ["Ti", 0.6285, 0.708, 0.7316], ["Be", 0.8805, 0.7982, 0.6516], ["O", 0.7077, 0.2248, 0.5452], ["Be", 0.845, 0.9751, 0.5987], ["Be", 0.5453, 0.9629, 0.3221], ["O", 0.4556, 0.7459, 0.8978], ["Be", 0.126, 0.5767, 0.6973], ["O", 0.0857, 0.617, 0.4791], ["Be", 0.2434, 0.8874, 0.6925], ["Be", 0.9685, 0.9324, 0.7248], ["O", 0.2107, 0.0858, 0.5784], ["O", 0.3888, 0.8097, 0.7848], ["O", 0.9718, 0.6675, 0.3583], ["O", 0.2641, 0.5995, 0.3918], ["O", 0.5286, 0.474, 0.2583], ["Be", 0.6274, 0.4094, 0.7228], ["O", 0.5924, 0.8582, 0.7104], ["O", 0.6818, 0.3621, 0.6626], ["Be", 0.3522, 0.7733, 0.3945], ["O", 0.4336, 0.8297, 0.4529], ["O", 0.0768, 0.0026, 0.3317], ["O", 0.9592, 0.4447, 0.7995], ["Be", 0.6408, 0.6198, 0.3584], ["O", 0.5337, 0.1187, 0.4552], ["Be", 0.6467, 0.0995, 0.4163], ["Be", 0.1487, 0.9876, 0.627], ["Ti", 0.6232, 0.2022, 0.6146], ["Ti", 0.1936, 0.7974, 0.7968], ["Be", 0.908, 0.1848, 0.6233], ["Be", 0.8561, 0.3827, 0.8589], ["Be", 0.4457, 0.0813, 0.2624], ["O", 0.2209, 0.736, 0.6907], ["O", 0.0159, 0.6903, 0.7659], ["O", 0.3685, 0.3132, 0.6465], ["O", 0.5558, 0.7106, 0.5581], ["O", 0.7872, 0.4862, 0.2636], ["Be", 0.3348, 0.721, 0.2916], ["Be", 0.4652, 0.9649, 0.4886], ["O", 0.2868, 0.9706, 0.7447], ["O", 0.2867, 0.0095, 0.275], ["O", 0.7628, 0.6524, 0.5161], ["O", 0.0308, 0.4852, 0.3254], ["Be", 0.4418, 0.1785, 0.4284], ["O", 0.9858, 0.3958, 0.4246], ["Be", 0.3811, 0.2975, 0.7117], ["O", 0.9774, 0.3869, 0.8971], ["Be", 0.391, 0.3437, 0.3727], ["O", 0.0825, 0.2816, 0.614], ["Be", 0.906, 0.6023, 0.7126], ["O", 0.8167, 0.2511, 0.7314], ["O", 0.5889, 0.0245, 0.6353], ["Ti", 0.5496, 0.7694, 0.4885], ["O", 0.7291, 0.2349, 0.8348], ["Be", 0.6865, 0.9856, 0.6726], ["Be", 0.837, 0.3537, 0.6815], ["Ti", 0.9346, 0.7916, 0.3264], ["O", 0.8372, 0.0425, 0.6547], ["Be", 0.4966, 0.4887, 0.6426], ["Be", 0.7394, 0.5117, 0.6259], ["Be", 0.4042, 0.6456, 0.5853], ["Ti", 0.2192, 0.6943, 0.5304], ["O", 0.8131, 0.8015, 0.7193], ["O", 0.7061, 0.5996, 0.4108], ["Be", 0.5196, 0.9156, 0.5876], ["O", 0.3896, 0.3544, 0.5384], ["O", 0.7385, 0.6792, 0.3069], ["O", 0.1935, 0.6545, 0.8451], ["O", 0.0395, 0.0212, 0.7741], ["O", 0.8383, 0.2779, 0.6273], ["O", 0.5381, 0.2417, 0.26], ["Be", 0.6966, 0.1872, 0.7728], ["O", 0.2447, 0.2947, 0.7328], ["Be", 0.4374, 0.1035, 0.7485], ["O", 0.6505, 0.0743, 0.3586], ["O", 0.3775, 0.7795, 0.5947], ["O", 0.2822, 0.0835, 0.4287], ["O", 0.4594, 0.1641, 0.584], ["O", 0.7795, 0.2373, 0.2553], ["O", 0.8753, 0.1037, 0.5569], ["O", 0.0167, 0.7789, 0.2607], ["O", 0.2091, 0.1733, 0.835], ["O", 0.5553, 0.0658, 0.7554], ["Ti", 0.0006, 0.5825, 0.2716], ["O", 0.9707, 0.5105, 0.6791], ["O", 0.5682, 0.7005, 0.7995], ["Ti", 0.8225, 0.7657, 0.4526], ["O", 0.4754, 0.5406, 0.3517], ["O", 0.8668, 0.8678, 0.3832], ["O", 0.6263, 0.5422, 0.6057], ["Be", 0.9115, 0.2292, 0.4223], ["O", 0.4826, 0.2597, 0.7391], ["Be", 0.1371, 0.0148, 0.8191], ["Be", 0.691, 0.55, 0.2684], ["Be", 0.4538, 0.5411, 0.2886], ["Be", 0.9473, 0.3184, 0.766], ["H", 0.3124, 0.5651, 0.2333], ["H", 0.7902, 0.2064, 0.2912], ["H", 0.9342, 0.3699, 0.23], ["H", 0.6232, 0.0717, 0.2481], ["H", 0.298, 0.2377, 0.8506], ["H", 0.4022, 0.7729, 0.9214], ["H", 0.6604, 0.1722, 0.8605], ["H", 0.8672, 0.5799, 0.8887]]}, "definitions": "The barrier for holes is the channel's valence edge less the insulator's, and that for electrons is the insulator's conduction edge less the channel's. By our own rule, the glass's valence edge passes over one filled level for every 20 anions, which in oxides usually puts it 0.2 to 0.7 eV under the highest, and with nitrogen can put it further. Its conduction edge passes over up to as many empty levels that are spread over fewer than ten atoms.", "run_times": ["r²SCAN and HSE06 on the channel in our DFT code, 2 runs (3 to 12 atoms): 8 to 30 s each on 16 vCPUs (AMD EPYC, Intel Xeon).", "melt, quench and vibrations of the glass with PET-MAD, 6 runs (132 atoms): 2,782 to 10,249 s each on 4 vCPUs (AMD EPYC).", "r²SCAN relaxation of the glass in our DFT code, 6 runs (132 atoms): 163 to 365 s each on 16 vCPUs (AMD EPYC, Intel Xeon).", "levels of the glass in our DFT code, once with HSE06 and twice with dielectric-dependent PBE0, 6 runs (132 atoms): 193 to 381 s each on 16 vCPUs (AMD EPYC).", "melt and quench of the film with PET-MAD, 16 runs (166 atoms): 1,348 to 3,224 s each on 4 vCPUs (AMD EPYC, Intel Xeon).", "relaxation of the sheet on the film with PET-MAD and D3, 16 runs (202 atoms): 436 to 1,002 s each on 4 vCPUs (AMD EPYC, Intel Xeon).", "r²SCAN+rVV10 relaxation of the stack in our DFT code, 16 runs (202 atoms): 57 to 118 s each on 16 vCPUs (AMD EPYC, Intel Xeon)."]}